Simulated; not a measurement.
{"formula": "ScTeCl", "space_group": "Pmmn", "property": "effective masses", "method": {"name": "r²SCAN+rVV10 without spin–orbit coupling or phonons, as the bare bands' conductivity masses, averaged over each edge's carriers at 300 K", "program": "The DFT code and BoltzTraP2 26.3.1", "known_error": "In our tests against HSE06 with spin–orbit coupling, r²SCAN's mean masses were 8% off for the electrons of 12 semiconductors and 13% off for the holes of nine, which were mostly too light."}, "notes": ["The layers lie in the ab plane.", "A carrier's mass is the harmonic mean over directions.", "The distance to the next band is the least at one k-point, among the states within 0.1 eV of the edge.", "Spin–orbit coupling on its heavy atoms can change the masses markedly.", "Coordinates of k are in the reciprocal axes of the conventional cell."], "caution": "The crystal's structure or ground state is in some doubt; see the notes after the results.", "structure": {"origin_choice": 2, "cell": {"a": 3.877, "b": 5.798, "c": 7.634}, "sites": [["Sc", "2a", 0.25, 0.25, 0.1497], ["Te", "2b", 0.25, 0.75, 0.1355], ["Cl", "2b", 0.25, 0.75, 0.6402]], "relaxed_in": "r²SCAN+rVV10", "starting_structure": "a calculated one, made by putting other elements into a structure from the Materials Project or the Crystallography Open Database and relaxing it with the learned potential PET-OMat"}, "values": {"electron_mass_mₑ": 1.4, "electron_masses_by_direction_mₑ": {"along b": 1.1, "along a": 1.2, "along c": 3.0}, "electron_mass_within_layers_mₑ": 1.1, "electron_density_of_states_mass_mₑ": 2.6, "effective_density_of_conduction_states_at_300_K_per_cm3": 1.1e+20, "conduction_bottom_at": "near k = (0.48, 0, 0)", "distance_to_the_next_conduction_band_eV": 0.0, "hole_mass_mₑ": 0.37, "hole_masses_by_direction_mₑ": {"along a": 0.18, "along b": 0.41, "along c": 14}, "hole_mass_within_layers_mₑ": 0.25, "hole_density_of_states_mass_mₑ": 0.81, "effective_density_of_valence_states_at_300_K_per_cm3": 1.8e+19, "valence_top_at": "zone-boundary point k = (0, 0, 0.5)", "distance_to_the_next_valence_band_eV": 1.02}, "ground_state": {"method": "r²SCAN+rVV10", "program": "dft", "energy_above_hull_meV_per_atom": 42, "magnetic_order": "none"}, "notes_on_the_results": {"notes": ["The remaining notes are on the crystal's structure and ground state.", "At its size, the gap in r²SCAN+rVV10 is typically 20 to 40% too narrow, by our tests, and can be under half the real one."]}, "run_times": {"this_property": ["r²SCAN+rVV10 single point with band energies, 2 runs (6 atoms, 120 k-points): 7 s (bands at 69 k-points) and 10 s (bands at 1 k-point) on 4 vCPUs.", "r²SCAN+rVV10 single point with band energies, 5 runs (6 atoms, 120 k-points): from 5 s (bands at 248 k-points) to 11 s (bands at 320 k-points) on 16 vCPUs, summing to 41 s.", "BoltzTraP2, band interpolation and Boltzmann transport (6 atoms, 3 bands, 785 irreducible k-points): 36 s on 4 vCPUs (AMD EPYC).", "Together these used 14 vCPU-minutes."]}}